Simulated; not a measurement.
{"formula": "Rb4Ca3H10", "space_group": "I4/mmm", "property": "relaxed structure and formation energy", "method": {"name": "r²SCAN", "program": "dft", "known_error": "On compounds other than oxides and halides in our tests, it missed measured formation enthalpies by 0.06 eV per atom and volumes by 1.6% on average. Its competing phases and elements may have used any of our builds. Put on one zero, their energies agreed within 0.13 meV per atom in nine of ten, but about one magnetic run in fifty ended in another state."}, "notes": ["A learned potential took the relaxation's first steps, and DFT finished it. No distortion of lower symmetry was looked for, except any that an order of spins or orbitals brings, so the crystal may be unstable against one.", "The hull is built from a list of measured and predicted phases of these elements, in the same method. Most of those were relaxed by a learned potential and then loosely by DFT, which in a few left the potential's cell as it was.", "The formation energy leaves out zero-point energy, which matters with so much hydrogen.", "A label such as Rb1 counts that element's sites, in the structure's order.", "The formation energy is relative to bcc Rb, fcc Ca and H₂ molecules.", "Our list of phases has no other structure of this formula, so none was compared.", "The gap in r²SCAN is typically 20 to 30% too narrow, by our tests."], "values": {"formation_energy_eV_per_atom": -0.47, "energy_above_hull_meV_per_atom": 7, "cohesive_energy_eV_per_atom": 2.39, "band_gap_eV": 3.65, "gap_is_direct": true, "least_direct_gap_eV": 3.65, "density_g_per_cm3": 2.36, "volume_Å3_per_atom": 19.57, "magnetic_order": "none", "dimensions_of_bonding": 3, "is_polar": false, "nearest_neighbours_Å": {"Ca–H": 2.25, "Rb–H": 2.9}, "neighbours": {"Rb1": "9 H (1 at 2.90, 4 at 3.13 and 4 at 3.19 Å)", "Rb2": "12 H (8 at 3.18 and 4 at 3.19 Å) [RbH₁₂ cuboctahedron]", "Ca1 and Ca2": "6 H at 2.25 to 2.29 Å [CaH₆ octahedron]", "H1, H2 and H4": "2 Ca at 2.25 to 2.27 Å (179 to 180° apart) and 4 Rb at 3.13 to 3.19 Å", "H3": "1 Ca at 2.29 Å and 5 Rb (1 at 2.90 and 4 at 3.19 Å)"}, "shortest_distances_of_other_pairs_Å": {"Rb–Ca": 3.84}, "lowest_mixture_of_other_formulas": [{"formula": "CaH2", "space_group": "Pnma", "share_of_atoms": 0.529, "formation_energy_eV_per_atom": -0.673, "structure_is_from": "the Materials Project"}, {"formula": "RbH", "space_group": "Fm-3m", "share_of_atoms": 0.471, "formation_energy_eV_per_atom": -0.257, "structure_is_from": "the Materials Project"}], "energy_above_that_mixture_meV_per_atom": 7}, "structure": {"cell": {"a": 4.504, "c": 32.804}, "sites": [["Rb", "4e", 0, 0, 0.2963], ["Rb", "4e", 0, 0, 0.4314], ["Ca", "2a", 0, 0, 0], ["Ca", "4e", 0, 0, 0.1381], ["H", "4c", 0, 0.5, 0], ["H", "4e", 0, 0, 0.069], ["H", "4e", 0, 0, 0.2079], ["H", "8g", 0, 0.5, 0.1376]], "relaxed_in": "r²SCAN", "before_relaxation": {"source": "a calculated one from the Alexandria database", "space_group": "I4/mmm", "cell": {"a": 4.498, "c": 32.701}, "sites": [["Rb", "4e", 0, 0, 0.2965], ["Rb", "4e", 0, 0, 0.4319], ["Ca", "2a", 0, 0, 0], ["Ca", "4e", 0, 0, 0.138], ["H", "4c", 0, 0.5, 0], ["H", "4e", 0, 0, 0.0692], ["H", "4e", 0, 0, 0.2086], ["H", "8g", 0, 0.5, 0.1389]]}}, "notes_on_the_results": {"notes": ["Through its 6 H, Ca1 shares corners with 6 Ca (Ca–H–Ca 180°). Through its 6 H, Ca2 shares corners with 5 Ca (Ca–H–Ca 179 to 180°). That count leaves out Rb.", "The relaxed crystal is itself among the listed phases, one from Alexandria.", "No moments survive from a start with parallel spins.", "The band gap is direct, at a point near k = (0.48, 0, 0). The conduction bands are as low at the zone-boundary point k = (0.5, 0, 0.5), to within 0.01 eV. Here k is in the reciprocal axes of the conventional cell."]}, "run_times": {"relaxation_and_ground_state": ["The learned potential PET-MAD, first guess at the structure, which DFT may not use (17 atoms): 12 s on 4 vCPUs (AMD EPYC).", "r²SCAN single point, 2 runs (17 atoms): 12 s (25 k-points, spin-polarised) and 16 s (128 k-points) on 4 vCPUs (Intel Xeon).", "r²SCAN relaxation (17 atoms, 25 k-points, 4 steps): 15 s on 4 vCPUs (Intel Xeon).", "r²SCAN single point with band energies (17 atoms, 25 k-points, bands at 50 k-points): 6 s on 16 vCPUs (AMD EPYC).", "r²SCAN single point with band energies (17 atoms, 25 k-points, bands at 25 k-points): 20 s on 4 vCPUs (Intel Xeon).", "Together these used 6.6 vCPU-minutes."]}}